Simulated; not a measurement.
{"material": "amorphous SiO₂/largely crystalline HfO₂ with an oxide layer of Li, at 10.9×10¹⁴ cations/cm²", "family": "thinner and thicker dipole layers between amorphous silica and largely crystalline hafnia", "design": {"dopant": "Li", "codopant": null, "share": 50, "cations": 12}, "added_cations_1e14_per_cm2": {"Li": 10.88}, "method": "Learned potentials made this structure. NEP89 quenched the two films, and PET-MAD relaxed them, and then, with every mass set to 25 u, melted the middle of the stack at 5000 K, held it at 3200 K for 4.5 ps, cooled it to 1400 K in 9 ps and then to 100 K, and relaxed it. r²SCAN at 500 eV (PAW, Γ point, dipole correction) then relaxed it for up to 12 steps, towards 0.12 eV/Å. Atoms tagged 0 stayed where the potentials put them, and those tagged 2 moved as one body. The undoped stacks' and crystalline oxides' values were calculated beforehand in the DFT code, with the same PAW files. A threshold shift is the vacuum step of a blank, which is the same stack with a layer of HfO₂, less this stack's. The blank's layer has as many cations as this one. What HSE06 adds to the blank is taken from a blank with eight. No cell was tested for whether bonds still join the silica to the hafnia.", "check_against_measurements": "At this dose the method failed its check. With La, Al and Y, mean shifts from the blank were 0.37 V off, where predicting no shift gives 0.29, though the three came out in the measured order. From the stack with no layer, which wasn't the check's zero, they were 0.20 V off. The measured values were interpolated or scaled from other doses, and the other elements and quantities are unchecked at this one. No measured shift was compared for Li.", "limits": "There is no silicon channel, gate metal or fixed charge, and the layer was put at the interface by hand. The potentials have no explicit long-range electrostatics. PET-MAD's energies favour large dipoles more than r²SCAN's do, so it probably exaggerates differences between layers. The slab's free faces can set its gap. The melt's height is fixed by an assumed volume for each oxide, which the added thickness mostly repeats.", "note": "This is one small glass. Its step scatters from glass to glass by 0.6 to 1.2 V, depending on the layer, so only the mean of many is a prediction. A state's shares are as the DFT code divides it among the atoms, and another division would give other shares.", "zero_of_the_shifts": "The blank only adds HfO₂ to HfO₂, which should shift nothing, yet its vacuum step lies 0.41 ± 0.05 V from that of the stack with no layer, for an unknown cause. So the zero of these shifts is unsure by about that much, and those from the blank were mostly more negative than the measured ones.", "threshold_shift_of_all_cells_V": {"mean": -1.073, "standard_error": 0.085, "cells": 125, "mean_from_the_stack_with_no_layer": -0.671}, "r2SCAN": {"vacuum_step_hafnia_less_silica_eV": 0.745, "slab_gap_eV": 3.343, "highest_filled_state_shares": {"O": 0.95, "Si": 0.0, "Hf": 0.05, "Li": 0.01}, "lowest_empty_state_shares": {"O": 0.68, "Si": 0.24, "Hf": 0.01, "Li": 0.08}, "threshold_shift_V": -2.576, "largest_force_left_eV_per_angstrom": 0.117, "dopants": {"Li": {"effective_coordination_number": 3.11, "oxygen_bond_angstrom": 1.958, "share_of_its_oxygens_on_Si": 0.75, "share_of_its_oxygens_on_Hf": 0.57}}, "Si_O_Si_bridges": 40, "oxygens_on_one_Si": 16, "O_O_bonds": 0}, "structure_from_the_learned_potentials": {"cell_angstrom": [10.5, 10.5, 28.0], "elements": "O Si O Si O O O Si Si Si Si O O O O O O O Si O O O O O O O O Si Si O O O Si Si Si Si O O O O O Si O Si Si O O Si O O O Si Si Si O O Si O O O O O O O O O O Si Si O O Si O O O Hf Hf O O O O Hf Hf O O Hf O O O Hf Hf O Hf O O O O O O Hf Hf Hf O Hf Hf O O O O O O O O O Hf Hf Hf O O O O Hf Hf O O O Hf O O Hf O Hf Hf O Hf O O O O Hf O O O O Li Li Li O Li O Li O Li Li Li Li O O O Li Li Li", "tags": "000111001000100001110011001000101100001100001110000111111100111110111110122111221122221221111121112222111211111111122221222222111121212122122222111111111111111111", "positions_angstrom": [[5.39, 8.342, 5.832], [2.246, 3.444, 5.916], [2.34, 6.485, 7.9], [2.14, 9.044, 11.55], [8.837, 4.655, 10.701], [5.714, 9.678, 12.828], [1.194, 2.421, 5.198], [0.856, 8.887, 6.414], [7.396, 4.358, 10.01], [4.861, 2.137, 6.53], [2.404, 6.354, 6.271], [0.125, 1.775, 7.524], [7.542, 8.24, 9.196], [1.341, 10.381, 5.977], [5.27, 7.155, 8.148], [6.27, 3.005, 6.542], [5.158, 4.375, 8.391], [4.088, 2.752, 10.492], [1.698, 1.477, 11.267], [9.524, 6.148, 13.382], [3.773, 2.955, 5.624], [7.704, 4.504, 8.426], [7.935, 7.271, 15.129], [4.236, 4.663, 12.265], [3.962, 6.274, 5.902], [1.108, 8.76, 8.012], [2.272, 8.099, 10.206], [6.443, 4.4, 7.395], [5.823, 9.786, 6.446], [7.312, 9.922, 5.857], [9.861, 9.245, 10.184], [1.628, 7.661, 5.676], [8.162, 1.667, 14.56], [5.743, 5.431, 12.246], [0.986, 2.712, 8.504], [5.941, 8.342, 9.003], [6.418, 5.698, 6.403], [5.719, 9.681, 8.074], [2.577, 0.091, 11.083], [0.771, 9.169, 12.318], [4.353, 1.982, 8.082], [0.433, 1.247, 6.02], [5.031, 0.62, 5.972], [8.786, 10.09, 6.41], [0.409, 5.224, 13.158], [5.187, 8.565, 10.417], [3.381, 8.46, 12.423], [1.553, 7.498, 8.914], [9.752, 8.802, 6.147], [9.444, 0.815, 5.558], [1.853, 4.984, 5.581], [4.009, 3.029, 12.136], [10.359, 5.138, 10.161], [4.998, 8.498, 12.054], [0.186, 1.365, 11.753], [2.439, 2.51, 12.299], [9.17, 7.573, 14.125], [6.574, 2.882, 9.964], [0.121, 3.906, 9.151], [8.699, 10.322, 8.025], [7.843, 0.014, 10.637], [5.371, 6.983, 12.551], [6.665, 4.753, 13.3], [0.266, 6.531, 9.423], [1.726, 1.872, 9.663], [2.088, 3.343, 7.515], [0.692, 5.066, 11.534], [8.473, 9.584, 9.452], [5.058, 2.993, 9.259], [6.344, 5.368, 10.714], [5.053, 2.194, 12.979], [5.295, 6.881, 6.546], [4.055, 5.162, 17.177], [7.932, 0.504, 22.798], [7.604, 9.254, 20.984], [5.189, 5.86, 18.572], [7.44, 3.692, 17.387], [1.084, 7.418, 19.266], [10.373, 0.509, 22.747], [5.075, 9.26, 20.788], [8.536, 1.836, 17.859], [2.38, 4.135, 17.07], [1.242, 4.004, 21.273], [2.681, 4.003, 22.799], [5.122, 7.508, 22.746], [9.078, 5.754, 22.373], [7.009, 0.608, 15.082], [7.932, 4.004, 22.802], [2.355, 2.254, 20.985], [10.357, 2.388, 18.643], [7.598, 7.612, 17.128], [0.814, 0.72, 19.128], [9.487, 10.174, 11.941], [3.925, 7.499, 18.478], [2.682, 0.503, 22.799], [1.294, 9.297, 17.189], [9.159, 7.199, 18.097], [2.639, 3.396, 15.24], [7.604, 2.255, 20.986], [3.826, 5.753, 22.374], [3.827, 9.252, 22.373], [6.492, 4.005, 21.274], [8.761, 9.574, 16.826], [10.494, 5.87, 18.65], [7.267, 0.404, 17.185], [2.354, 9.254, 20.985], [3.889, 0.232, 18.362], [6.451, 7.521, 19.061], [7.786, 3.148, 15.23], [1.049, 4.043, 19.126], [0.728, 2.627, 16.814], [6.134, 3.926, 19.052], [6.134, 9.146, 17.009], [1.645, 5.915, 13.833], [4.839, 1.99, 18.714], [1.241, 0.504, 21.274], [9.078, 2.254, 22.375], [10.373, 4.009, 22.743], [10.327, 2.261, 20.789], [9.092, 4.269, 18.277], [7.933, 7.504, 22.798], [1.242, 7.504, 21.271], [9.077, 9.254, 22.374], [2.682, 7.502, 22.797], [10.326, 9.263, 20.787], [10.325, 5.763, 20.788], [4.97, 9.129, 18.706], [6.774, 5.674, 17.144], [1.542, 0.454, 14.844], [1.038, 2.335, 14.862], [2.354, 5.752, 20.984], [0.138, 9.838, 15.817], [6.491, 7.504, 21.273], [6.018, 2.148, 17.088], [6.491, 0.503, 21.272], [3.21, 2.832, 18.289], [7.604, 5.753, 20.987], [10.373, 7.509, 22.744], [1.18, 5.795, 17.01], [3.827, 2.253, 22.375], [5.077, 2.26, 20.79], [5.122, 4.008, 22.746], [5.123, 0.505, 22.745], [5.075, 5.762, 20.789], [5.969, 3.367, 14.288], [3.281, 0.655, 9.226], [1.23, 6.736, 15.422], [10.463, 3.733, 13.67], [3.181, 6.324, 13.008], [8.665, 8.823, 13.201], [0.2, 9.141, 18.884], [9.62, 1.187, 15.101], [7.036, 9.322, 14.138], [8.135, 4.938, 14.305], [2.176, 7.713, 17.862], [9.474, 2.808, 12.278], [6.386, 0.374, 19.099], [10.485, 8.061, 14.925], [8.241, 1.477, 12.93], [5.151, 0.599, 13.985], [6.644, 0.934, 11.884], [2.138, 0.334, 17.91]]}, "structure_after_r2SCAN": {"cell_angstrom": [10.5, 10.5, 28.0], "elements": "O Si O Si O O O Si Si Si Si O O O O O O O Si O O O O O O O O Si Si O O O Si Si Si Si O O O O O Si O Si Si O O Si O O O Si Si Si O O Si O O O O O O O O O O Si Si O O Si O O O Hf Hf O O O O Hf Hf O O Hf O O O Hf Hf O Hf O O O O O O Hf Hf Hf O Hf Hf O O O O O O O O O Hf Hf Hf O O O O Hf Hf O O O Hf O O Hf O Hf Hf O Hf O O O O Hf O O O O Li Li Li O Li O Li O Li Li Li Li O O O Li Li Li", "tags": "000111001000100001110011001000101100001100001110000111111100111110111110122111221122221221111121112222111211111111122221222222111121212122122222111111111111111111", "positions_angstrom": [[5.39, 8.342, 5.832], [2.246, 3.444, 5.916], [2.34, 6.485, 7.9], [2.232, 9.007, 11.512], [8.883, 4.678, 10.691], [5.861, 9.503, 12.893], [1.194, 2.421, 5.198], [0.856, 8.887, 6.414], [7.449, 4.333, 10.015], [4.861, 2.137, 6.53], [2.404, 6.354, 6.271], [0.125, 1.775, 7.524], [7.549, 8.214, 9.127], [1.341, 10.381, 5.977], [5.27, 7.155, 8.148], [6.27, 3.005, 6.542], [5.158, 4.375, 8.391], [4.177, 2.629, 10.508], [1.78, 1.406, 11.215], [9.729, 5.955, 13.26], [3.773, 2.955, 5.624], [7.704, 4.504, 8.426], [8.211, 7.03, 15.003], [4.346, 4.493, 12.293], [3.962, 6.274, 5.902], [1.108, 8.76, 8.012], [2.346, 8.046, 10.18], [6.443, 4.4, 7.395], [5.823, 9.786, 6.446], [7.312, 9.922, 5.857], [9.892, 9.184, 10.137], [1.628, 7.661, 5.676], [8.477, 1.424, 14.468], [5.815, 5.31, 12.291], [0.986, 2.712, 8.504], [5.941, 8.342, 9.003], [6.418, 5.698, 6.403], [5.719, 9.681, 8.074], [2.66, 0.033, 10.977], [0.857, 9.137, 12.259], [4.353, 1.982, 8.082], [0.433, 1.247, 6.02], [5.031, 0.62, 5.972], [8.786, 10.09, 6.41], [0.62, 5.044, 13.096], [5.249, 8.519, 10.446], [3.458, 8.439, 12.406], [1.553, 7.498, 8.914], [9.752, 8.802, 6.147], [9.444, 0.815, 5.558], [1.853, 4.984, 5.581], [4.142, 2.862, 12.179], [10.409, 5.13, 10.172], [5.075, 8.398, 12.084], [0.275, 1.279, 11.684], [2.563, 2.341, 12.317], [9.418, 7.395, 13.982], [6.626, 2.861, 9.921], [0.121, 3.906, 9.151], [8.699, 10.322, 8.025], [7.862, -0.064, 10.631], [5.357, 6.851, 12.562], [6.763, 4.662, 13.343], [0.28, 6.532, 9.433], [1.783, 1.892, 9.641], [2.088, 3.343, 7.515], [0.849, 4.952, 11.455], [8.494, 9.538, 9.439], [5.099, 2.978, 9.263], [6.388, 5.304, 10.75], [5.229, 2.001, 12.941], [5.295, 6.881, 6.546], [4.634, 4.58, 17.154], [8.504, 0.114, 22.645], [8.176, 8.864, 20.832], [5.761, 5.461, 18.439], [7.979, 3.324, 17.315], [1.646, 7.055, 19.103], [10.945, 0.119, 22.594], [5.647, 8.871, 20.636], [9.067, 1.491, 17.69], [2.887, 3.711, 16.896], [1.813, 3.614, 21.121], [3.253, 3.613, 22.647], [5.694, 7.119, 22.594], [9.65, 5.365, 22.221], [7.389, 0.322, 15.014], [8.504, 3.614, 22.65], [2.926, 1.864, 20.833], [10.898, 2.018, 18.49], [8.125, 7.273, 17.05], [1.319, 0.322, 18.894], [9.547, 10.099, 11.927], [4.507, 7.076, 18.267], [3.254, 0.114, 22.647], [1.85, 8.894, 16.903], [9.796, 6.767, 17.745], [3.06, 3.125, 14.993], [8.176, 1.866, 20.834], [4.398, 5.364, 22.222], [4.399, 8.863, 22.221], [7.063, 3.616, 21.122], [9.281, 9.261, 16.74], [11.083, 5.486, 18.503], [7.762, 0.064, 17.086], [2.926, 8.864, 20.832], [4.405, -0.208, 18.307], [7.044, 7.151, 18.915], [8.137, 2.897, 15.144], [1.659, 3.647, 18.941], [1.119, 2.342, 16.59], [6.682, 3.554, 18.943], [6.649, 8.804, 16.868], [1.854, 5.737, 13.77], [5.292, 1.595, 18.577], [1.812, 0.115, 21.122], [9.65, 1.865, 22.222], [10.945, 3.62, 22.591], [10.899, 1.872, 20.637], [9.632, 3.903, 18.22], [8.504, 7.114, 22.646], [1.814, 7.115, 21.119], [9.649, 8.864, 22.221], [3.254, 7.113, 22.645], [10.898, 8.874, 20.635], [10.897, 5.373, 20.636], [5.507, 8.725, 18.572], [7.324, 5.314, 17.001], [1.952, 0.23, 14.655], [1.413, 2.102, 14.643], [2.926, 5.363, 20.832], [0.602, 9.574, 15.678], [7.063, 7.115, 21.121], [6.508, 1.794, 17.01], [7.063, 0.114, 21.12], [3.609, 2.167, 17.909], [8.176, 5.364, 20.835], [10.945, 7.12, 22.592], [1.786, 5.437, 16.879], [4.399, 1.864, 22.223], [5.648, 1.87, 20.638], [5.694, 3.619, 22.594], [5.694, 0.116, 22.593], [5.647, 5.373, 20.637], [6.21, 3.175, 14.303], [3.399, 0.712, 9.265], [1.496, 6.53, 15.404], [10.737, 3.539, 13.58], [3.341, 6.234, 12.957], [8.811, 8.614, 13.084], [0.799, 8.79, 18.716], [9.979, 0.889, 14.806], [7.207, 9.0, 14.213], [8.168, 5.018, 14.437], [2.727, 7.286, 17.659], [9.615, 2.694, 12.292], [6.904, 0.007, 18.964], [10.762, 7.863, 14.731], [8.386, 1.325, 12.833], [5.356, 0.424, 14.064], [6.708, 0.782, 11.94], [2.705, -0.003, 17.696]]}, "run_times": ["melt and quench of 2 cells with the learned potential PET-MAD, 64 runs (162 atoms): 2,382 to 5,534 s each on 4 vCPUs (AMD EPYC, Intel Xeon).", "r²SCAN relaxation, 125 runs (162 atoms): 84 to 815 s each on 16 vCPUs (AMD EPYC, Intel Xeon).", "HSE06 single point, 4 runs (162 atoms): 413 to 590 s each on 16 vCPUs (AMD EPYC)."]}